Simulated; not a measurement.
{"fragment": "CF3C(O)O", "formula": "C2O2F3", "face": "Ir(111)", "about": "Part of a network of reactions for the thermal atomic layer deposition of Ir on itself. The slab was cut from the crystal at rev-vdW-DF2's lattice (a = 3.859 Å), and is 11.1 Å thick, with its lowest 67% of atoms held. In rev-vdW-DF2's tests of this slab with Cl, CO and an adatom, a finer k-mesh than the energies' moved an energy of adsorption by up to 0.02 eV (1.0%), a wider cell (where the site was the same) by 0.05 eV (2.3%), and more held layers by 0.06 eV (2.9%), where the percentages are of those energies' mean size.", "method": "Plane-wave PAW DFT. rev-vdW-DF2 made the structures and vibrations, from starts that learned potentials proposed, and r²SCAN+rVV10, optB88-vdW and RPBE are single points on those structures. optB88-vdW is close kin to rev-vdW-DF2, so their agreement shows little, and RPBE has no dispersion, so it binds large fragments too weakly. A star marks what is adsorbed. Each fragment is alone in its cell on a clean face, where a film that grows is crowded and rough. Energies are electronic, with no zero-point energy unless they say so. The slab is Ir96, with its lowest 64 atoms held, in a cell of 1.03 nm² by 30 Å, with a dipole correction. Its k-mesh is 2×2 shifted for structures and 3×3 shifted for energies, which are extrapolated from a Gaussian smearing of 0.2 eV. Each energy had a search for lower electronic states. rev-vdW-DF2's also tested for a magnet, and the other methods have spin only where it found one. Free molecules and solids were relaxed in rev-vdW-DF2 too, in cells and meshes of their own, and each method has one cutoff for them and the slab. Atoms count as bonded within 1.22 times the sum of their covalent radii plus 0.1 Å, and hollows of different stacking aren't told apart. Wavenumbers are with the slab held still, so by the reduced mass the stretch of a bond to one of its atoms is too low, by up to about half where that atom is much the lighter.", "search": "The learned potential PET-MAD relaxed 112 starts, which were made by docking it at random sites. It then tried 96 changes to the lowest. Another learned potential relaxed 144 more starts. DFT relaxed 2 of the proposed structures.", "known_errors": ["Against 9 binding energies of H, O and small molecules on Ru, Rh and Ir, derived from measurements, the mean absolute error was 0.33 eV (29% of the mean size) in rev-vdW-DF2, 0.49 (43%) in r²SCAN+rVV10, 0.33 (29%) in optB88-vdW and 0.29 (25%) in RPBE. In rev-vdW-DF2, all of them were too strong. RPBE's error is mostly that of NH₃ and two alkanes, which it binds too weakly or not at all. In rev-vdW-DF2, 7 differences between them of over 0.2 eV (0.61 on average) were 25% off, and 100% had the right sign. So rev-vdW-DF2 missed our pass mark (0.2 eV and 25%, with differences under 50% off and 85% right in sign). Trends between faces are barely tested. No measured case had a halogen, a precursor or a large ligand, or was on Mo or a compound.", "A random 75 early fragments were searched again, about three times as hard and from another seed. In rev-vdW-DF2 that found a state over 0.1 eV lower (3% of a mean formation energy) in 6 of them, by at most 0.8 eV. The larger ones among them had had about 50 to 65 starts on PET-MAD, where later ones have 112."], "first_starts_that_became_something_else_on_PET-MAD": {"CFC(O)O* + 2 F*": 1}, "formation_energy_eV": {"reaction": "2 H2O(g) + 2 CH4(g) + 3 HF(g) → CF3C(O)O* + 7.5 H2(g)", "rev-vdW-DF2": 3.76, "r²SCAN+rVV10": 3.84, "optB88-vdW": 3.56, "RPBE": 5.25, "range": "1.69 eV, 41% of their mean size (0.28 eV without RPBE)", "signs": "agree"}, "in_rev-vdW-DF2": {"bonded": "O to 1 Ir (×2)", "bonds_to_the_slab_Å": {"O1–Ir(s)": [2.11], "O3–Ir(s)": [2.11]}, "own_bonds_Å": {"O1–C2": 1.26, "C2–O3": 1.26, "C2–C4": 1.55, "C4–F5": 1.34, "C4–F6": 1.35, "C4–F7": 1.34}, "bader_charge_e": -0.53, "bader_charges_e": {"O1": -1.06, "C2": 1.62, "O3": -1.06, "C4": 1.82, "F5": -0.61, "F6": -0.61, "F7": -0.62}, "work_function_eV": {"clean": 5.75, "with_it": 5.9}, "d_band_centre_of_the_bonded_atoms_when_clean_eV": -2.13, "largest_move_of_a_slab_atom_Å": 0.06, "wavenumbers_cm-1": "14 26 57 120 144 154 167 284 330 479 481 502 601 709 729 838 1101 1145 1163 1361 1539", "structure_Å": "O1 0.00 0.00 2.16; C2 0.57 -0.99 2.70; O3 1.14 -1.98 2.16; C4 0.53 -0.99 4.25; F5 0.88 0.22 4.72; F6 -0.73 -1.26 4.65; F7 1.35 -1.91 4.77; Ir(s) -0.13 0.19 0.06; Ir(s) 1.24 -2.19 0.06"}, "run_times": ["a search for a fragment's poses with the learned potential PET-MAD (103 atoms): 813 s on 16 vCPUs (AMD EPYC).", "relaxations with a learned potential, and not DFT (103 atoms): 37 s on one shared H100.", "rev-vdW-DF2 relaxation of a slab, 3 runs (96 to 103 atoms): 58 to 316 s each on 16 vCPUs (AMD EPYC, Intel Xeon).", "rev-vdW-DF2 single point on a slab, with a search for lower electronic states, 3 runs (96 to 103 atoms): 37 to 2,161 s each on 16 vCPUs (AMD EPYC, Intel Xeon).", "r²SCAN+rVV10 single point on a slab, with a search for lower electronic states, 2 runs (96 to 103 atoms): 276 to 417 s each on 16 vCPUs (AMD EPYC, Intel Xeon).", "optB88-vdW single point on a slab, with a search for lower electronic states, 2 runs (96 to 103 atoms): 70 to 116 s each on 16 vCPUs (AMD EPYC).", "RPBE single point on a slab, with a search for lower electronic states, 2 runs (96 to 103 atoms): 52 to 121 s each on 16 vCPUs (AMD EPYC, Intel Xeon).", "rev-vdW-DF2 force constants of an adsorbate by finite differences in the DFT code, 2 runs (103 atoms): 542 to 627 s each on 16 vCPUs (AMD EPYC)."]}